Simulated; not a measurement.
{"step": "Ir(CH2CCH2)(CO)3* → Ir(CO)3* + CH2CCH2*", "face": "IrSi(011)", "about": "Part of a network of reactions for the thermal atomic layer deposition of IrSi on itself. The slab was cut from the crystal at rev-vdW-DF2's lattice (a = 5.556, b = 3.295, c = 6.265 Å), and is 7.4 Å thick, with its lowest 50% of atoms held and Si outermost. In rev-vdW-DF2 it had the lowest surface energy, by only 1 to 3%, of 38 endings of 9 low-index faces that aren't polar, each in its smallest cell, at chemical potentials midway between those of the film's equilibria with its two neighbouring solids. In rev-vdW-DF2's tests of this slab with Cl, CO and an adatom, a finer k-mesh than the energies' moved an energy of adsorption by up to 0.03 eV (1.6%), and more held layers by 0.07 eV (4.1%), where the percentages are of those energies' mean size.", "method": "Plane-wave PAW DFT in our DFT code. rev-vdW-DF2 made the structures and vibrations, from starts that learned potentials proposed, and r²SCAN+rVV10, optB88-vdW and RPBE are single points on those structures. optB88-vdW is close kin to rev-vdW-DF2, so their agreement shows little, and RPBE has no dispersion, so it binds large fragments too weakly. A star marks what is adsorbed. Each fragment is alone in its cell on a clean face, where a film that grows is crowded and rough. Energies are electronic, with no zero-point energy unless they say so. The slab is Ir48Si48, with its lowest 48 atoms held, in a cell of 1.57 nm² by 25 Å, with a dipole correction. Its k-mesh is 2×2 shifted for structures and 2×2 shifted for energies, which are extrapolated from a Gaussian smearing of 0.2 eV. Each energy had a search for lower electronic states. rev-vdW-DF2's also tested for a magnet, and the other methods have spin only where it found one. Wavenumbers are with the slab held still, so by the reduced mass the stretch of a bond to one of its atoms is too low, by up to about half where that atom is much the lighter. Reactants and products are each at their lowest found, and apart, from runs that aren't among those timed here. Atoms count as bonded within 1.22 times the sum of their covalent radii plus 0.1 Å, and hollows of different stacking aren't told apart.", "search": "The learned potential PET-MAD began 32 scans, and refined the lowest, which it also tried at 24 other places. Another learned potential climbed from 32 copies of the lowest tops. DFT tried 2 of the lowest paths, and a lower one may exist. Moves between sites and conformers are taken to be faster than the step. One calculator jumped between all these structures, which is the likely cause of any warning on its trajectory's energy.", "known_errors": ["Against 15 barriers of small molecules on Ru, Rh, Ir and NiAl, derived from measurements (three are those of functionals that match molecular beams, one of them RPBE), the mean absolute error was 0.41 eV (46% of the mean size) in rev-vdW-DF2, 0.50 (55%) in r²SCAN+rVV10, 0.35 (39%) in optB88-vdW and 0.16 (18%) in RPBE. On average rev-vdW-DF2 put the 7 from the gas 0.56 eV (77%) too low, the 5 splittings on the surface 0.29 eV (31%) too low and the 3 recombinations 0.28 eV (22%) too high. In rev-vdW-DF2, 29 differences between them of over 0.2 eV (0.87 on average) were 58% off, and 86% had the right sign. So rev-vdW-DF2 missed our pass mark (0.2 eV and 25%, with differences under 50% off and 85% right in sign). RPBE met it. Trends between faces are barely tested. No measured case had a halogen, a precursor or a large ligand, or was on Mo or a silicide.", "In all 26 whole reactions that were checked against tabulated enthalpies (of metal halides, carbonyls and RuO₄), all four methods put the way from the gaseous precursor to the film too far uphill, by a mean 1.6 to 1.9 eV a molecule (47% to 57% of the mean size). Their spread doesn't show this error, and how it's shared among the steps is unknown.", "A random 162 steps were searched again on PET-MAD alone, about three times as hard and from another seed. In rev-vdW-DF2 its top was over 0.1 eV lower (about 14% of a typical barrier) in 24, and that much higher in 11. Only 10 of the lower ones were converged saddles that lead to the products, and those were at most 0.5 eV lower.", "As a test of the program alone, VASP made r²SCAN+rVV10 single points on the same structures for 1099 steps of smaller fragments without spin. Its barriers differed from our DFT code's by a mean 0.004 eV (0.6% of their mean size), and by at most 0.03."], "outcome": "The top is a saddle that was converged on DFT's forces, with a negative curvature along its mode. DFT relaxations from its two sides gave the structures before and after it. Those could stop at 0.05 eV/Å, so either may be a shelf and no true minimum.", "top_above_the_reactants_eV": {"rev-vdW-DF2": 0.67, "r²SCAN+rVV10": 0.73, "optB88-vdW": 0.64, "RPBE": 0.54, "range": "0.19 eV, 29% of their mean size (0.09 eV without RPBE)"}, "reaction_energy_eV": {"rev-vdW-DF2": -0.14, "r²SCAN+rVV10": -0.33, "optB88-vdW": -0.03, "RPBE": -0.25, "range": "0.30 eV, 160% of their mean size (0.30 eV without RPBE)", "signs": "too near zero to tell"}, "rates": {"about": "By transition-state theory, at kT/h over the highest in free energy of the top and the two sides, with no tunnelling, diffusion or count of equivalent paths. Where two fragments meet, a constant is per site, and is to be multiplied by both coverages. The adsorbate's atoms vibrate harmonically on a rigid slab, with imaginary modes and those under 50 cm⁻¹ raised to that, which understates the entropy of what is loosely bound.", "°C": [200, 300, 400], "forward": {"rev-vdW-DF2_zero_point_change_to_the_top_eV": -0.05, "rev-vdW-DF2_prefactor_over_the_top_at_300_°C_per_s": "8.0e+12", "log10_rate_constant_per_s": {"rev-vdW-DF2": [6.2, 7.4, 8.3], "r²SCAN+rVV10": [5.6, 7.0, 7.9], "optB88-vdW": [6.6, 7.7, 8.5], "RPBE": [7.7, 8.6, 9.3], "range": [2.1, 1.6, 1.4], "range_without_RPBE": [1.0, 0.7, 0.6]}}, "backward": {"rev-vdW-DF2_zero_point_change_to_the_top_eV": -0.05, "rev-vdW-DF2_prefactor_over_the_top_at_300_°C_per_s": "8.2e+12", "log10_rate_constant_per_s": {"rev-vdW-DF2": [4.7, 6.2, 7.2], "r²SCAN+rVV10": [2.1, 4.0, 5.4], "optB88-vdW": [6.2, 7.4, 8.3], "RPBE": [4.9, 6.4, 7.4], "range": [4.1, 3.4, 2.9], "range_without_RPBE": [4.1, 3.4, 2.9]}}}, "in_rev-vdW-DF2": {"apart": {"Ir(CH2CCH2)(CO)3*": "Ir to 3 Ir and 2 Si; C to 1 Si (×2); C to 1 Ir (×3)", "Ir(CO)3*": "Ir to 4 Ir and 2 Si; C to 1 Ir (×2); O to 1 Si", "CH2CCH2*": "C to 1 Ir; C to 1 Ir and 1 Si; C to 1 Si"}, "along_the_path": {"before": {"eV_against_the_top_on_the_structures_mesh": -0.68, "parting_Ir1–C5_Å": 2.25, "bonded": "Ir to 3 Ir and 2 Si; C to 1 Si (×2); C to 1 Ir (×3)"}, "top": {"eV_against_the_top_on_the_structures_mesh": 0.0, "parting_Ir1–C5_Å": 3.47, "bonded": "Ir to 4 Ir and 2 Si; C to 1 Si (×2); C to 1 Ir and 2 Si; C to 1 Ir (×2)"}, "after": {"eV_against_the_top_on_the_structures_mesh": -0.44, "parting_Ir1–C5_Å": 4.06, "bonded": "Ir to 4 Ir and 2 Si; C to 1 Si (×2); C to 2 Ir and 2 Si; C to 1 Ir; C to 2 Ir"}}, "at_the_top": {"bonds_to_the_slab_Å": {"Ir1–Si(s)": [2.34, 2.77], "Ir1–Ir(s)": [2.8, 2.85, 2.93, 2.95], "C2–Si(s)": [1.9], "C5–Ir(s)": [2.07], "C5–Si(s)": [2.31, 2.33], "C6–Si(s)": [1.88], "C11–Ir(s)": [2.0], "C13–Ir(s)": [2.04]}, "own_bonds_Å": {"C2–C5": 1.48, "C5–C6": 1.5, "Ir1–C9": 1.87, "C9–O10": 1.15, "Ir1–C11": 2.12, "C11–O12": 1.19, "Ir1–C13": 2.06, "C13–O14": 1.19}, "bader_charge_e": -2.0, "bader_charges_e": {"Ir1": -0.03, "C2": -0.61, "C5": -0.22, "C6": -0.62, "C9": 0.98, "O10": -1.09, "C11": 0.78, "O12": -1.11, "C13": 0.78, "O14": -1.11}, "work_function_eV": {"clean": 4.95, "with_it": 5.07}, "d_band_centre_of_the_bonded_atoms_when_clean_eV": -2.11, "largest_move_of_a_slab_atom_Å": 0.38, "wavenumbers_cm-1": "129i 55 65 68 91 113 124 136 182 227 234 274 303 376 395 418 427 452 462 476 507 541 545 574 602 673 705 906 918 1012 1027 1101 1156 1363 1369 1742 1758 2022 2919 2924 2981 2994", "structure_Å": "Ir1 0.00 0.00 1.16; C2 -0.82 4.15 2.00; H3 -1.36 4.82 2.70; H4 0.13 3.79 2.44; C5 -1.62 3.05 1.42; C6 -2.90 2.52 1.98; H7 -3.55 3.29 2.44; H8 -2.71 1.71 2.72; C9 0.35 -0.45 2.94; O10 0.57 -0.71 4.05; C11 -2.00 -0.63 1.48; O12 -2.58 -0.99 2.46; C13 1.26 1.63 1.28; O14 1.68 2.35 2.13; Si(s) -0.21 0.01 -1.60; Ir(s) 1.75 1.21 -0.66; Ir(s) -2.43 -0.29 -0.44; Ir(s) -0.44 -2.28 -0.66; Ir(s) -0.82 2.29 -0.32; Si(s) 1.68 -1.28 0.14; Si(s) -0.50 4.68 0.21; Si(s) -3.29 1.95 0.23"}}, "run_times": ["a search for a fragment's poses with the learned potential PET-MAD (110 atoms): 1,085 s on 16 vCPUs (AMD EPYC).", "a search for a step's saddles with the learned potential PET-MAD (110 atoms): 949 s on 16 vCPUs (AMD EPYC).", "rev-vdW-DF2 search for a saddle and its ends in our DFT code, with the learned potential PET-MAD choosing the steps (110 atoms): 794 s on 16 vCPUs (AMD EPYC).", "rev-vdW-DF2 relaxation of a slab in our DFT code (96 atoms): 55 s on 16 vCPUs (AMD EPYC).", "rev-vdW-DF2 single point on a slab in our DFT code, with a search for lower electronic states, 3 runs (96 to 110 atoms): 29 to 296 s each on 16 vCPUs (AMD EPYC).", "r²SCAN+rVV10 single point on a slab in our DFT code, with a search for lower electronic states, 2 runs (96 to 110 atoms): 116 to 159 s each on 16 vCPUs (AMD EPYC).", "optB88-vdW single point on a slab in our DFT code, with a search for lower electronic states, 2 runs (96 to 110 atoms): 31 to 45 s each on 16 vCPUs (AMD EPYC).", "RPBE single point on a slab in our DFT code, with a search for lower electronic states, 2 runs (96 to 110 atoms): 21 to 43 s each on 16 vCPUs (AMD EPYC, Intel Xeon).", "searches for saddles and their ends with a learned potential, and not DFT (110 atoms): 10 s on one shared H100.", "rev-vdW-DF2 force constants of an adsorbate by finite differences in our DFT code, 3 runs (110 atoms): 607 to 809 s each on 16 vCPUs (AMD EPYC, Intel Xeon)."]}